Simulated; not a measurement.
{"formula": "CuTaF6", "space_group": "C2/m", "property": "spin–orbit splittings at the band edges", "method": {"name": "r²SCAN with spin–orbit coupling", "program": "dft", "known_error": "In our tests on 11 semiconductors with no atom heavier than tellurium, r²SCAN's split-off energies were typically 5% under the measured ones (in Carrier and Wei, arXiv:cond-mat/0403409), while its gaps are usually too narrow, and its spin splittings have had only one test against measurement (Sakano et al., arXiv:1205.3005)."}, "notes": ["The bands, and so the gap, were made self-consistent with spin–orbit coupling, with no atom moved.", "The crystal has an inversion, which with time reversal keeps every level twofold, so no band's spins are split.", "Coordinates of k are in the reciprocal axes of the conventional cell.", "The remaining notes are on the crystal's structure and ground state.", "r²SCAN+rVV10 puts Cu's and Ag's filled d levels too high, so such a compound's gap is typically 1 to 2 eV too narrow, and can close.", "With spin–orbit coupling a gap in r²SCAN+rVV10 is usually too narrow, so it needn't be nearer the real one than the gap without."], "caution": "The crystal's structure or ground state is in some doubt; see the notes after the results.", "structure": {"cell": {"a": 5.385, "b": 8.102, "c": 4.938, "beta": 94.22}, "sites": [["Cu", "2a", 0, 0, 0], ["Ta", "2d", 0, 0.5, 0.5], ["F", "4i", 0.2083, 0, 0.7049], ["F", "8j", 0.1509, 0.338, 0.7366]], "relaxed_in": "r²SCAN+rVV10", "starting_structure": "a calculated one from the Alexandria database"}, "values": {"r²SCAN_gap_without_the_coupling_eV": 1.77, "r²SCAN_gap_with_the_coupling_eV": 1.66, "valence_top_at": "zone-boundary point k = (0, 1, 0.5)", "conduction_bottom_at": "zone-boundary point k = (0.5, 0.5, 0)", "valence_spin_splitting_meV": 0, "valence_spin_splitting_coefficient_α_eV_Å": 0, "conduction_spin_splitting_meV": 0, "conduction_spin_splitting_coefficient_α_eV_Å": 0}, "ground_state": {"method": "r²SCAN+rVV10", "program": "dft", "energy_above_hull_meV_per_atom": 91, "magnetic_order": "none"}, "notes_on_the_results": {"notes": ["Without the coupling, the conduction edge at the zone-boundary point k = (0.5, 0.5, 0) has three levels within 416 meV. With it, the second pair of levels there lies 234 meV higher than the first, and the third 682 meV higher. The closest fit to one threefold level has a split-off energy of 479 meV, with the reverse of the coupling's sign in p orbitals. That doesn't count as a value, since levels so far apart may be unrelated, and fit by chance.", "Without the coupling, the valence edge isn't a threefold level that lies clear of the other bands, so it gets no split-off energy.", "The remaining notes are on the crystal's structure and ground state.", "Another structure of this formula, one built by analogy with a form of AgTaF₆, in space group P4_2/mcm, lies 11 meV per atom below the crystal."]}, "run_times": {"this_property": ["r²SCAN single point, 2 runs (8 atoms): 7 s (84 k-points) and 12 s (360 k-points) on 4 vCPUs (AMD EPYC).", "r²SCAN single point with band energies, 3 runs (8 atoms, 84 k-points): from 7 s (bands at 26 k-points) to 12 s (bands at 178 k-points) on 4 vCPUs (AMD EPYC), summing to 27 s.", "r²SCAN+SOC single point with band energies (8 atoms, 84 k-points, with a search for the band edges over many further k-points): 11 s on 16 vCPUs (AMD EPYC).", "Together these used 6.0 vCPU-minutes."]}}